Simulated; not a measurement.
{"material": "monolayer h-BN on Tl(10-10)", "family": "monolayer boron nitride on conductors", "design": {"channel": "h-BN", "contact": "Tl", "face": "(10-10)"}, "system": "monolayer h-BN on Tl(10-10)", "channel": "h-BN", "contact": "Tl", "contact_structure": "hcp", "contact_face": "(10-10)", "method": "One unstrained sheet on a slab of the contact, relaxed in r²SCAN+rVV10 by our DFT code, with 0.1 eV of Gaussian smearing, from a structure that the learned potential PET-MAD had chosen and relaxed. The free sheet's HSE06 band edges, with spin–orbit shifts from r²SCAN in VASP, are placed by the electrostatic potential at the sheet's innermost atoms. The values are the cells' weighted mean.", "check_against_measurements": {"summary": "Against published spectra on nine clean conductors (graphite, and faces of Cu, Ni, Pt, Ir, Rh and Ru, such as those of Fernandez et al.), the hole barriers were all too low, by 0.49 eV on average. The change from one contact to another was 0.40 eV off (root mean square), against 0.93 for predicting no change, or 0.39 against 0.52 without Ni. Rh counts at the upper of its two bands, and Ru at an upper band that was read by eye from a figure of Brugger et al. (2008). With the value that they state, the change is 1.14 eV off, against 1.44. A tenth measured contact gave no result. The other properties, the metallic compounds and the layered conductors but graphite weren't compared. These figures are from single relaxations, with no second start close to the contact.", "properties": {"hole barrier": {"bar": "missed, with an error in a change of 1.14 eV if Ru counts at its source's own value, against a bar of 0.40 and 1.44 for predicting no change, though the least resolved change rests on the 0.40 eV that its upper band gives", "least_change_taken_as_resolved": "0.4 eV"}}}, "known_limit": "A grown sheet's large moiré, with its tightly and loosely bound regions, isn't represented. Free h-BN's calculated conduction edge lies at Γ and near the vacuum level, so it is probably a diffuse state outside the sheet, which a contact would move. It was shifted rigidly all the same. The barrier to the sheet's own band at K is about 0.5 eV higher.", "limits": "This is an ideal, clean and static contact to an undoped sheet, unlike a metal that is evaporated straight onto one. The free sheet's edges are moved rigidly, which leaves out the contact's screening of the gap and the mixing of their states. Barriers read from transistors can be far lower. Only pure Fe, Co and Ni have spin, and no charge density wave is looked for, though a contact's free top layer can relax into one. The sheet can shift one thin slab's work function by up to about 0.3 eV.", "definitions": "The electron barrier is the sheet's conduction edge less the Fermi level, and the hole barrier the Fermi level less its valence edge. The spacing is between the two facing planes of atoms. The work of separation parts the two without letting either relax.", "free_sheet": {"structure": "honeycomb", "lattice_A": [2.499, 2.499], "ionisation_energy_eV": 6.576, "electron_affinity_eV": 0.955}, "values": {"electron_barrier_eV": 2.272, "hole_barrier_eV": 3.349, "work_function_of_slab_underside_eV": 3.646, "vacuum_level_change_on_adding_sheet_eV": -0.346, "rigid_work_of_separation_J_per_m2": 0.268, "spacing_between_outer_planes_A": 3.379}, "cells": [{"contact_thickness": "6 planes", "contact_strains": [0.0153, -0.0261], "area_A2": 75.74, "weight": 0.5, "values": {"electron_barrier_eV": 2.341, "hole_barrier_eV": 3.28, "work_function_of_slab_underside_eV": 3.67, "vacuum_level_change_on_adding_sheet_eV": -0.299, "rigid_work_of_separation_J_per_m2": 0.264, "spacing_between_outer_planes_A": 3.383}, "largest_force_eV_per_A": 0.03, "structure_from_learned_potential": {"cell_A": [[-7.498, -4.329, 0.0], [2.499, -8.658, 0.0], [0.0, 0.0, 23.859]], "symbols": ["B", "N", "B", "N", "B", "N", "B", "N", "B", "N", "B", "N", "B", "N", "B", "N", "B", "N", "B", "N", "B", "N", "B", "N", "B", "N", "B", "N", "Tl", "Tl", "Tl", "Tl", "Tl", "Tl", "Tl", "Tl", "Tl", "Tl", "Tl", "Tl", "Tl", "Tl", "Tl", "Tl", "Tl", "Tl", "Tl", "Tl", "Tl", "Tl", "Tl", "Tl"], "positions_A": [[-3.693, -11.907, 16.832], [-3.694, -10.464, 16.832], [-4.946, -9.743, 16.84], [-4.944, -8.301, 16.83], [-6.194, -7.579, 16.838], [-6.195, -6.136, 16.826], [-2.442, -9.742, 16.834], [-2.445, -8.299, 16.83], [-3.696, -7.579, 16.837], [-3.696, -6.136, 16.828], [-4.946, -5.414, 16.823], [-4.945, -3.97, 16.815], [0.054, -9.742, 16.837], [0.054, -8.299, 16.823], [-1.195, -7.578, 16.832], [-1.196, -6.134, 16.833], [-2.446, -5.413, 16.844], [-2.446, -3.971, 16.847], [-3.696, -3.249, 16.832], [-3.694, -1.806, 16.822], [1.302, -7.577, 16.837], [1.304, -6.135, 16.83], [0.054, -5.413, 16.84], [0.055, -3.971, 16.845], [-1.195, -3.249, 16.859], [-1.195, -1.804, 16.851], [0.054, -1.086, 16.848], [0.054, 0.359, 16.839], [-0.004, -0.016, 13.598], [-1.257, -3.265, 13.594], [-2.508, -6.509, 13.558], [-3.752, -9.765, 13.569], [-4.381, -3.81, 13.049], [-5.632, -7.05, 13.049], [0.624, -5.975, 13.064], [-0.629, -9.216, 13.048], [-4.374, -11.364, 10.629], [-0.625, -1.623, 10.629], [-1.875, -4.87, 10.629], [-3.124, -8.117, 10.629], [-3.749, -2.165, 10.056], [-4.999, -5.411, 10.056], [-6.249, -8.658, 10.056], [0.0, -7.576, 10.056], [-3.749, -9.74, 7.701], [-4.999, -12.987, 7.701], [-1.25, -3.247, 7.701], [-2.499, -6.494, 7.701], [-0.625, -9.199, 7.0], [-4.374, -3.788, 7.0], [-5.624, -7.035, 7.0], [0.625, -5.953, 7.0]]}, "structure_after_dft": {"cell_A": [[-7.498, -4.329, 0.0], [2.499, -8.658, 0.0], [0.0, 0.0, 23.859]], "symbols": ["B", "N", "B", "N", "B", "N", "B", "N", "B", "N", "B", "N", "B", "N", "B", "N", "B", "N", "B", "N", "B", "N", "B", "N", "B", "N", "B", "N", "Tl", "Tl", "Tl", "Tl", "Tl", "Tl", "Tl", "Tl", "Tl", "Tl", "Tl", "Tl", "Tl", "Tl", "Tl", "Tl", "Tl", "Tl", "Tl", "Tl", "Tl", "Tl", "Tl", "Tl"], "positions_A": [[-3.694, -11.908, 17.007], [-3.695, -10.465, 17.015], [-4.946, -9.743, 16.997], [-4.945, -8.301, 16.99], [-6.194, -7.579, 16.984], [-6.195, -6.136, 16.99], [-2.444, -9.743, 16.994], [-2.445, -8.3, 16.996], [-3.696, -7.579, 16.99], [-3.696, -6.136, 16.998], [-4.945, -5.414, 16.987], [-4.945, -3.971, 16.992], [0.054, -9.743, 16.99], [0.054, -8.3, 16.99], [-1.195, -7.579, 16.988], [-1.196, -6.136, 16.999], [-2.446, -5.414, 16.998], [-2.446, -3.971, 17.006], [-3.696, -3.249, 16.989], [-3.695, -1.806, 16.989], [1.303, -7.578, 16.999], [1.304, -6.136, 16.995], [0.054, -5.414, 16.99], [0.054, -3.971, 16.998], [-1.196, -3.25, 16.999], [-1.196, -1.806, 17.008], [0.054, -1.086, 17.003], [0.054, 0.358, 17.021], [-0.004, -0.007, 13.609], [-1.253, -3.256, 13.609], [-2.503, -6.501, 13.618], [-3.756, -9.743, 13.617], [-4.381, -3.793, 12.766], [-5.628, -7.041, 12.758], [0.623, -5.964, 12.759], [-0.63, -9.209, 12.77], [-4.374, -11.364, 10.668], [-0.625, -1.623, 10.668], [-1.875, -4.87, 10.668], [-3.124, -8.117, 10.668], [-3.749, -2.165, 9.629], [-4.999, -5.411, 9.629], [-6.249, -8.658, 9.629], [0.0, -7.576, 9.629], [-3.749, -9.74, 7.661], [-4.999, -12.987, 7.661], [-1.25, -3.247, 7.661], [-2.499, -6.494, 7.661], [-0.625, -9.199, 6.562], [-4.374, -3.788, 6.562], [-5.624, -7.035, 6.562], [0.625, -5.953, 6.562]]}}, {"contact_thickness": "8 planes", "contact_strains": [0.0153, -0.0261], "area_A2": 75.74, "weight": 0.5, "values": {"electron_barrier_eV": 2.202, "hole_barrier_eV": 3.418, "work_function_of_slab_underside_eV": 3.621, "vacuum_level_change_on_adding_sheet_eV": -0.392, "rigid_work_of_separation_J_per_m2": 0.273, "spacing_between_outer_planes_A": 3.375}, "largest_force_eV_per_A": 0.015, "structure_from_learned_potential": {"cell_A": [[-7.498, -4.329, 0.0], [2.499, -8.658, 0.0], [0.0, 0.0, 27.26]], "symbols": ["B", "N", "B", "N", "B", "N", "B", "N", "B", "N", "B", "N", "B", "N", "B", "N", "B", "N", "B", "N", "B", "N", "B", "N", "B", "N", "B", "N", "Tl", "Tl", "Tl", "Tl", "Tl", "Tl", "Tl", "Tl", "Tl", "Tl", "Tl", "Tl", "Tl", "Tl", "Tl", "Tl", "Tl", "Tl", "Tl", "Tl", "Tl", "Tl", "Tl", "Tl", "Tl", "Tl", "Tl", "Tl", "Tl", "Tl", "Tl", "Tl"], "positions_A": [[-8.724, -15.094, 20.214], [-8.724, -13.651, 20.199], [-9.971, -12.929, 20.22], [-9.972, -11.486, 20.224], [-11.224, -10.765, 20.233], [-11.222, -9.322, 20.226], [-7.474, -12.929, 20.222], [-7.472, -11.486, 20.21], [-8.72, -10.765, 20.224], [-8.722, -9.322, 20.228], [-9.974, -8.602, 20.234], [-9.974, -7.158, 20.227], [-4.974, -12.93, 20.26], [-4.974, -11.485, 20.25], [-6.224, -10.764, 20.23], [-6.224, -9.321, 20.216], [-7.472, -8.6, 20.23], [-7.474, -7.157, 20.236], [-8.724, -6.435, 20.246], [-8.724, -4.993, 20.249], [-3.724, -10.766, 20.241], [-3.724, -9.321, 20.23], [-4.976, -8.599, 20.23], [-4.974, -7.157, 20.223], [-6.224, -6.436, 20.239], [-6.222, -4.993, 20.247], [-4.974, -4.272, 20.232], [-4.974, -2.828, 20.215], [-0.061, -0.012, 17.019], [-1.323, -3.256, 16.97], [-2.559, -6.505, 16.983], [-3.803, -9.744, 17.005], [-4.442, -3.806, 16.281], [-5.684, -7.062, 16.299], [0.572, -5.975, 16.291], [-0.677, -9.218, 16.279], [-4.374, -11.364, 14.019], [-0.625, -1.623, 14.019], [-1.875, -4.87, 14.019], [-3.124, -8.117, 14.019], [-3.749, -2.165, 13.171], [-4.999, -5.411, 13.171], [-6.249, -8.658, 13.171], [0.0, -7.576, 13.171], [-3.749, -9.74, 11.034], [-4.999, -12.987, 11.034], [-1.25, -3.247, 11.034], [-2.499, -6.494, 11.034], [-0.625, -9.199, 10.094], [-4.374, -3.788, 10.094], [-5.624, -7.035, 10.094], [0.625, -5.953, 10.094], [-3.124, -8.117, 7.977], [-4.374, -11.364, 7.977], [-0.625, -1.623, 7.977], [-1.875, -4.87, 7.977], [0.0, -7.576, 7.0], [-1.25, -10.823, 7.0], [-4.999, -5.411, 7.0], [-6.249, -8.658, 7.0]]}, "structure_after_dft": {"cell_A": [[-7.498, -4.329, 0.0], [2.499, -8.658, 0.0], [0.0, 0.0, 27.26]], "symbols": ["B", "N", "B", "N", "B", "N", "B", "N", "B", "N", "B", "N", "B", "N", "B", "N", "B", "N", "B", "N", "B", "N", "B", "N", "B", "N", "B", "N", "Tl", "Tl", "Tl", "Tl", "Tl", "Tl", "Tl", "Tl", "Tl", "Tl", "Tl", "Tl", "Tl", "Tl", "Tl", "Tl", "Tl", "Tl", "Tl", "Tl", "Tl", "Tl", "Tl", "Tl", "Tl", "Tl", "Tl", "Tl", "Tl", "Tl", "Tl", "Tl"], "positions_A": [[-8.723, -15.092, 20.269], [-8.722, -13.649, 20.271], [-9.971, -12.928, 20.284], [-9.972, -11.485, 20.291], [-11.223, -10.763, 20.279], [-11.222, -9.32, 20.275], [-7.473, -12.928, 20.273], [-7.472, -11.485, 20.27], [-8.721, -10.763, 20.276], [-8.722, -9.32, 20.279], [-9.973, -8.599, 20.276], [-9.972, -7.156, 20.28], [-4.973, -12.928, 20.289], [-4.973, -11.484, 20.291], [-6.223, -10.763, 20.273], [-6.223, -9.32, 20.271], [-7.472, -8.599, 20.273], [-7.473, -7.155, 20.283], [-8.723, -6.434, 20.284], [-8.723, -4.991, 20.291], [-3.723, -10.764, 20.285], [-3.724, -9.32, 20.295], [-4.974, -8.598, 20.279], [-4.974, -7.156, 20.277], [-6.223, -6.434, 20.277], [-6.223, -4.991, 20.285], [-4.973, -4.27, 20.272], [-4.973, -2.827, 20.274], [-0.014, -0.022, 16.914], [-1.269, -3.266, 16.906], [-2.52, -6.51, 16.901], [-3.764, -9.762, 16.896], [-4.394, -3.811, 16.129], [-5.641, -7.062, 16.137], [0.61, -5.98, 16.146], [-0.64, -9.218, 16.138], [-4.374, -11.364, 13.984], [-0.625, -1.623, 13.984], [-1.875, -4.87, 13.984], [-3.124, -8.117, 13.984], [-3.749, -2.165, 13.05], [-4.999, -5.411, 13.05], [-6.249, -8.658, 13.05], [0.0, -7.576, 13.05], [-3.749, -9.74, 11.04], [-4.999, -12.987, 11.04], [-1.25, -3.247, 11.04], [-2.499, -6.494, 11.04], [-0.625, -9.199, 10.045], [-4.374, -3.788, 10.045], [-5.624, -7.035, 10.045], [0.625, -5.953, 10.045], [-3.124, -8.117, 8.007], [-4.374, -11.364, 8.007], [-0.625, -1.623, 8.007], [-1.875, -4.87, 8.007], [0.0, -7.576, 7.054], [-1.25, -10.823, 7.054], [-4.999, -5.411, 7.054], [-6.249, -8.658, 7.054]]}}], "notes_on_the_results": {"notes": ["in the first cell, a second start, pressed to 2.2 Å from the contact, found no lower minimum close to it", "in the second cell, a second start, pressed to 2.2 Å from the contact, found no lower minimum close to it"]}, "run_times": ["starting structure from the learned potential PET-MAD, 2 runs (52 to 60 atoms): 36 to 38 s each on 16 vCPUs (AMD EPYC).", "r²SCAN+rVV10 relaxation in our DFT code, 4 runs (52 to 60 atoms): 145 to 344 s each on 16 vCPUs (AMD EPYC).", "r²SCAN+rVV10 single point in our DFT code, 2 runs (52 to 60 atoms): 68 to 139 s each on 16 vCPUs (AMD EPYC).", "r²SCAN+rVV10 single points on the whole and its two parts in our DFT code, 2 runs (52 to 60 atoms): 81 to 83 s each on 16 vCPUs (AMD EPYC)."]}